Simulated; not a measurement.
{"material": "amorphous B₀.₈Al₀.₂O₁.₅ on GaN", "family": "amorphous insulators on GaN and silicon carbide", "design": {"channel": "GaN", "host": "B", "guest": "Al", "share": 0.2, "nitrogen": 0}, "what": "one cell of amorphous B₀.₈Al₀.₂O₁.₅", "formula": "Al10B40O75", "method": "Quenched from the melt with the learned potential PET-MAD, which also gave the vibrations, and relaxed with its cell in r²SCAN (our DFT code). The gap with vibrations is from one snapshot, so its difference from the gap at rest is noisy. A gap is at Γ. It passes over one filled level for every 20 anions, and up to as many empty ones that are spread over fewer than ten atoms. The optical permittivity is from r²SCAN in VASP.", "check_against_measurements": {"summary": "Barriers for holes were compared with 18 photoemission values from three groups, mostly of simple oxides on GaN. A change of insulator within one group's values was 0.63 eV off, against 1.03 eV for predicting no change, but among the metal oxides alone it was hardly better than predicting no change. Barriers for electrons failed the same check (1.6 eV off, no better than no change), and oxynitrides, the interface's own dipole and the other properties are unchecked.", "properties": {"barrier for holes": {"bar": "missed, with an error in a change of 0.63 eV, where 0.5 was allowed and predicting no change gives 1.03", "least_change_taken_as_resolved": "0.65 eV"}}, "failed": {"barrier for electrons": "an error in a change of 1.63 eV, against a bar of 0.50 and 1.60 for predicting no change"}}, "known_limit": "Against 12 measured cases on GaN and SiC, ten of this method's conduction edges were within about 0.8 eV, as often high as low. MgO's was about 3 eV too low, and that of an oxide of Al and Ti 1.5 eV too high. So a change in the barrier for electrons between insulators was no better than predicting none.", "caveats": ["By our own rule, a cell is partly crystallised if its cations' strongest Bragg peak is over half a perfect crystal's. Glassy ones have 0.15 to 0.4 of it, and some lie between.", "The hybrid's gaps of these glasses can miss those of real films by about 2 eV either way. Silica's is 9.9 eV against a measured 8.9 (Afanas'ev and Stesmans, 2000), and MgO's barriers on GaN are 2.3 eV for holes and 0.1 for electrons, against a measured 1.2 and 2.8 (Supardan and colleagues, 2019)."], "quench_ps": 13.8, "partly_crystallised": false, "density_g_cm3": 1.885, "optical_permittivity_zz": 2.115, "gap_ev": {"r2scan": 5.596, "hse06": 6.737, "dielectric_dependent_pbe0": 9.769, "dielectric_dependent_pbe0_with_vibrations": 9.098}, "cations": {"Al": {"anions_around": 4.2, "median_bond_angstrom": 1.746}, "B": {"anions_around": 3.0, "median_bond_angstrom": 1.368}}, "largest_force_left_ev_angstrom": 0.029, "structure_from_learned_potential": {"lattice_angstrom": [[12.071, 0.0, 0.0], [0.0, 12.071, 0.0], [0.0, 0.0, 12.071]], "sites_fractional": [["B", 0.1219, 0.3833, 0.1359], ["O", 0.3975, 0.6771, 0.5312], ["O", 0.3446, 0.9438, 0.0092], ["O", 0.7426, 0.7925, 0.6485], ["O", 0.3971, 0.1615, 0.1966], ["O", 0.4947, 0.2938, 0.3793], ["O", 0.9926, 0.1301, 0.8035], ["B", 0.9443, 0.2971, 0.0015], ["O", 0.2211, 0.4568, 0.8215], ["O", 0.3185, 0.307, 0.9034], ["O", 0.9645, 0.825, 0.2369], ["O", 0.3, 0.0729, 0.8167], ["O", 0.8944, 0.8921, 0.7267], ["O", 0.1097, 0.3156, 0.367], ["B", 0.9496, 0.2355, 0.8004], ["O", 0.9173, 0.2944, 0.8907], ["B", 0.2867, 0.9877, 0.5886], ["B", 0.9865, 0.6437, 0.9518], ["B", 0.6624, 0.5698, 0.9163], ["B", 0.6686, 0.3678, 0.6121], ["O", 0.0318, 0.5403, 0.6059], ["B", 0.8829, 0.8888, 0.198], ["B", 0.0698, 0.4758, 0.5258], ["Al", 0.7012, 0.0339, 0.235], ["B", 0.5882, 0.2938, 0.4411], ["B", 0.8555, 0.3615, 0.675], ["B", 0.4274, 0.3799, 0.3447], ["O", 0.6599, 0.4813, 0.3456], ["O", 0.1877, 0.6427, 0.0003], ["Al", 0.9198, 0.4976, 0.1368], ["B", 0.8435, 0.7973, 0.6955], ["B", 0.5572, 0.1562, 0.8401], ["O", 0.0156, 0.214, 0.0393], ["O", 0.4903, 0.8994, 0.1464], ["B", 0.7542, 0.4577, 0.2871], ["B", 0.2434, 0.7061, 0.2681], ["Al", 0.4788, 0.4886, 0.0428], ["O", 0.2251, 0.123, 0.3331], ["O", 0.1231, 0.7804, 0.7061], ["O", 0.6183, 0.0869, 0.9131], ["B", 0.6334, 0.0806, 0.0208], ["O", 0.6878, 0.6327, 0.0061], ["Al", 0.297, 0.0671, 0.9573], ["O", 0.7746, 0.3312, 0.6019], ["B", 0.3955, 0.2811, 0.9794], ["O", 0.8972, 0.9238, 0.0763], ["Al", 0.963, 0.5709, 0.7247], ["O", 0.9105, 0.705, 0.7243], ["O", 0.6148, 0.7361, 0.1547], ["O", 0.3522, 0.5499, 0.031], ["B", 0.4202, 0.8802, 0.0524], ["B", 0.5631, 0.5357, 0.3726], ["O", 0.4621, 0.487, 0.3547], ["Al", 0.2819, 0.2271, 0.2555], ["Al", 0.5427, 0.3979, 0.8071], ["O", 0.8495, 0.468, 0.7209], ["O", 0.4892, 0.1069, 0.7677], ["O", 0.4083, 0.1649, 0.0017], ["O", 0.3031, 0.6903, 0.3618], ["B", 0.7321, 0.529, 0.7204], ["O", 0.5956, 0.0072, 0.3264], ["O", 0.5691, 0.5452, 0.1375], ["B", 0.9652, 0.0444, 0.8697], ["B", 0.201, 0.8021, 0.6275], ["O", 0.1375, 0.7484, 0.2763], ["O", 0.1141, 0.8573, 0.1127], ["O", 0.7263, 0.0235, 0.0673], ["O", 0.1843, 0.1145, 0.0333], ["B", 0.4588, 0.1479, 0.1102], ["Al", 0.0246, 0.8718, 0.0066], ["O", 0.2313, 0.0108, 0.4926], ["O", 0.0213, 0.5684, 0.8666], ["O", 0.9924, 0.7559, 0.9222], ["O", 0.5711, 0.4972, 0.9171], ["O", 0.8649, 0.0499, 0.9285], ["B", 0.0757, 0.8102, 0.2072], ["O", 0.1294, 0.3817, 0.551], ["O", 0.6813, 0.2424, 0.4077], ["Al", 0.0099, 0.8206, 0.7798], ["O", 0.7958, 0.926, 0.2489], ["B", 0.2147, 0.1105, 0.4425], ["O", 0.1689, 0.2746, 0.1511], ["O", 0.3619, 0.0619, 0.6304], ["B", 0.3041, 0.7055, 0.4743], ["O", 0.4644, 0.7764, 0.0203], ["O", 0.4084, 0.4214, 0.7717], ["O", 0.9017, 0.3761, 0.0646], ["B", 0.5085, 0.6802, 0.5135], ["O", 0.2127, 0.7374, 0.5344], ["B", 0.6263, 0.6335, 0.1032], ["O", 0.7257, 0.5799, 0.8252], ["O", 0.8169, 0.532, 0.2301], ["B", 0.7432, 0.2499, 0.3119], ["O", 0.7904, 0.3492, 0.2827], ["O", 0.6475, 0.4347, 0.7071], ["B", 0.5314, 0.7966, 0.1141], ["O", 0.5691, 0.1142, 0.1087], ["O", 0.0464, 0.496, 0.4125], ["O", 0.126, 0.4281, 0.0377], ["O", 0.5676, 0.6338, 0.4267], ["O", 0.7264, 0.5972, 0.6281], ["O", 0.7633, 0.1605, 0.2492], ["O", 0.5722, 0.7201, 0.5988], ["O", 0.9535, 0.6102, 0.0513], ["B", 0.8291, 0.0003, 0.0207], ["B", 0.6796, 0.7019, 0.6231], ["O", 0.5837, 0.3427, 0.5463], ["B", 0.5333, 0.9361, 0.3755], ["B", 0.3154, 0.3987, 0.8287], ["O", 0.2688, 0.8919, 0.6438], ["Al", 0.1562, 0.5211, 0.9289], ["O", 0.0589, 0.4379, 0.2207], ["O", 0.4593, 0.3461, 0.0418], ["O", 0.5795, 0.265, 0.8433], ["B", 0.0714, 0.4171, 0.3375], ["O", 0.2914, 0.6753, 0.17], ["O", 0.1844, 0.2, 0.5099], ["B", 0.1428, 0.2975, 0.4774], ["B", 0.1226, 0.1969, 0.0688], ["B", 0.2774, 0.6272, 0.0675], ["O", 0.3275, 0.3558, 0.3003], ["O", 0.0341, 0.9534, 0.8848], ["B", 0.381, 0.0794, 0.7403], ["O", 0.9351, 0.286, 0.6995], ["O", 0.4757, 0.8696, 0.4267]]}, "structure_after_r2scan": {"lattice_angstrom": [[12.089, 0.257, 0.098], [0.257, 12.228, 0.494], [0.098, 0.494, 11.361]], "sites_fractional": [["B", 0.1185, 0.3738, 0.1333], ["O", 0.4259, 0.673, 0.5313], ["O", 0.3941, 0.9791, 0.075], ["O", 0.7578, 0.8119, 0.594], ["O", 0.3985, 0.1713, 0.2151], ["O", 0.4651, 0.2851, 0.4118], ["O", 0.9912, 0.1336, 0.7816], ["B", 0.9488, 0.2929, 0.9884], ["O", 0.2215, 0.4873, 0.8004], ["O", 0.3203, 0.3286, 0.8841], ["O", 0.9576, 0.8123, 0.253], ["O", 0.331, 0.0528, 0.8366], ["O", 0.8961, 0.9023, 0.6947], ["O", 0.0888, 0.3036, 0.3897], ["B", 0.9512, 0.2404, 0.7771], ["O", 0.9185, 0.2948, 0.872], ["B", 0.3005, 0.9653, 0.6155], ["B", 0.9723, 0.6436, 0.9521], ["B", 0.6685, 0.575, 0.8998], ["B", 0.6702, 0.3845, 0.5969], ["O", 0.0514, 0.5495, 0.6021], ["B", 0.8708, 0.8745, 0.2099], ["B", 0.0853, 0.4784, 0.5269], ["Al", 0.6719, 0.0007, 0.259], ["B", 0.5679, 0.2816, 0.4597], ["B", 0.8598, 0.3799, 0.6452], ["B", 0.4023, 0.371, 0.3583], ["O", 0.6335, 0.435, 0.3356], ["O", 0.1719, 0.6437, 0.9984], ["Al", 0.9111, 0.4789, 0.1372], ["B", 0.8511, 0.8124, 0.6574], ["B", 0.5554, 0.1811, 0.8278], ["O", 0.0247, 0.2093, 0.0276], ["O", 0.5699, 0.9068, 0.1742], ["B", 0.7359, 0.4141, 0.2853], ["B", 0.2414, 0.6972, 0.2766], ["Al", 0.4765, 0.5054, 0.0328], ["O", 0.2234, 0.1163, 0.3654], ["O", 0.1306, 0.7813, 0.7183], ["O", 0.6094, 0.1037, 0.9082], ["B", 0.6315, 0.0944, 0.0224], ["O", 0.6988, 0.625, 0.9959], ["Al", 0.3174, 0.0713, 0.9814], ["O", 0.7773, 0.3581, 0.5702], ["B", 0.3908, 0.3029, 0.9728], ["O", 0.8884, 0.9203, 0.0807], ["Al", 0.9638, 0.582, 0.7114], ["O", 0.9147, 0.7175, 0.6988], ["O", 0.6576, 0.7188, 0.1624], ["O", 0.3541, 0.5764, 0.0095], ["B", 0.4652, 0.9014, 0.1088], ["B", 0.5467, 0.5088, 0.3547], ["O", 0.4411, 0.475, 0.3464], ["Al", 0.2751, 0.2202, 0.2751], ["Al", 0.5441, 0.421, 0.789], ["O", 0.8545, 0.4808, 0.6945], ["O", 0.4868, 0.1451, 0.7486], ["O", 0.4045, 0.1881, 0.0071], ["O", 0.3128, 0.6822, 0.3674], ["B", 0.7384, 0.5465, 0.6917], ["O", 0.5793, 0.9914, 0.3792], ["O", 0.5637, 0.5542, 0.1342], ["B", 0.9614, 0.0478, 0.8561], ["B", 0.2215, 0.7878, 0.647], ["O", 0.1358, 0.7396, 0.2954], ["O", 0.1049, 0.8473, 0.114], ["O", 0.7231, 0.0311, 0.0667], ["O", 0.1935, 0.1068, 0.0476], ["B", 0.4577, 0.163, 0.1198], ["Al", 0.0121, 0.8642, 0.0047], ["O", 0.2146, 0.0032, 0.5448], ["O", 0.011, 0.5747, 0.8629], ["O", 0.9742, 0.7567, 0.9198], ["O", 0.5746, 0.5119, 0.9026], ["O", 0.8634, 0.0584, 0.9213], ["B", 0.069, 0.7998, 0.2193], ["O", 0.1432, 0.3823, 0.5631], ["O", 0.6509, 0.215, 0.4253], ["Al", 0.0051, 0.8259, 0.7675], ["O", 0.778, 0.8986, 0.2622], ["B", 0.206, 0.1035, 0.4823], ["O", 0.1636, 0.264, 0.1582], ["O", 0.3836, 0.0351, 0.6376], ["B", 0.3232, 0.6975, 0.4842], ["O", 0.4775, 0.7913, 0.0891], ["O", 0.4115, 0.4553, 0.7507], ["O", 0.9055, 0.3687, 0.054], ["B", 0.5272, 0.674, 0.4783], ["O", 0.2353, 0.7222, 0.5556], ["B", 0.6407, 0.6258, 0.1015], ["O", 0.7311, 0.5919, 0.8016], ["O", 0.7998, 0.493, 0.2318], ["B", 0.7205, 0.2113, 0.328], ["O", 0.7727, 0.3065, 0.2862], ["O", 0.6527, 0.4597, 0.684], ["B", 0.5772, 0.7948, 0.148], ["O", 0.5675, 0.1269, 0.1158], ["O", 0.0556, 0.4944, 0.4069], ["O", 0.1333, 0.4229, 0.0289], ["O", 0.5685, 0.6064, 0.3966], ["O", 0.7371, 0.6183, 0.591], ["O", 0.7416, 0.1198, 0.2749], ["O", 0.6, 0.7479, 0.5146], ["O", 0.9399, 0.6024, 0.0578], ["B", 0.8238, 0.0048, 0.0201], ["B", 0.6989, 0.7249, 0.5659], ["O", 0.579, 0.3428, 0.5579], ["B", 0.4887, 0.9423, 0.402], ["B", 0.317, 0.4274, 0.8075], ["O", 0.301, 0.8617, 0.6671], ["Al", 0.151, 0.5312, 0.9191], ["O", 0.0484, 0.4238, 0.2183], ["O", 0.4501, 0.3667, 0.035], ["O", 0.5811, 0.2866, 0.8308], ["B", 0.0651, 0.407, 0.343], ["O", 0.2801, 0.6653, 0.1713], ["O", 0.1779, 0.1935, 0.5465], ["B", 0.1382, 0.2918, 0.5015], ["B", 0.1267, 0.1897, 0.0734], ["B", 0.2682, 0.6323, 0.0606], ["O", 0.3017, 0.3504, 0.3158], ["O", 0.0244, 0.9505, 0.8722], ["B", 0.3999, 0.0755, 0.7432], ["O", 0.9384, 0.2987, 0.6689], ["O", 0.4013, 0.8946, 0.4165]]}, "run_times": ["r²SCAN and HSE06 on the channel's crystal in our DFT code (4 atoms): 11 s on 16 vCPUs (Intel Xeon).", "melt, quench and vibrations of the glass with PET-MAD, 6 runs (125 atoms): 2,141 to 2,921 s each on 4 vCPUs (AMD EPYC).", "r²SCAN relaxation of the glass in our DFT code, 6 runs (125 atoms): 354 to 1,582 s each on 16 vCPUs (AMD EPYC, Intel Xeon).", "levels of the glass in our DFT code, once with HSE06 and twice with dielectric-dependent PBE0, 6 runs (125 atoms): 179 to 398 s each on 16 vCPUs (AMD EPYC, Intel Xeon).", "melt and quench of the insulator on the channel with PET-MAD, 10 runs (312 atoms): 1,239 to 1,897 s each on 16 vCPUs (AMD EPYC).", "r²SCAN relaxation of the stack in our DFT code, 10 runs (402 atoms): 391 to 921 s each on 16 vCPUs (AMD EPYC)."]}